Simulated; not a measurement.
{"step": "Al(CH3)2Cl* → Al(CH3)Cl* + CH3*", "covered_by": "I*, 10 in the cell, or 6.8 a nm²", "face": "θ-CuAl₂(001)", "about": "Part of a network of reactions for the thermal atomic layer deposition of CuAl2 on itself. The slab was cut from the crystal at rev-vdW-DF2's lattice (a = 6.044, c = 4.870 Å), and is 7.1 Å thick, with its lowest 55% of atoms held and Al outermost. In rev-vdW-DF2 it had the lowest surface energy of 29 endings of 9 low-index faces that aren't polar, each in its smallest cell, at chemical potentials midway between those of the film's equilibria with its two neighbouring solids. In rev-vdW-DF2's tests of this slab with Cl, CO and an adatom, a finer k-mesh than the energies' moved an energy of adsorption by up to 0.07 eV (5.8%), a wider cell (where the site was the same) by 0.02 eV (1.8%), and more held layers by 0.10 eV (8.0%), where the percentages are of those energies' mean size. The film is taken to be this form of the crystal, though it may grow in another, or be amorphous.", "method": "Plane-wave PAW DFT in our DFT code. rev-vdW-DF2 made the structures and vibrations, from starts that learned potentials proposed, and r²SCAN+rVV10, optB88-vdW and RPBE are single points on those structures. optB88-vdW is close kin to rev-vdW-DF2, so their agreement shows little. RPBE has no dispersion, so it binds large fragments too weakly, to the slab and to each other. A star marks what is adsorbed. Energies are electronic, with no zero-point energy unless they say so. PET-MAD ran with D3 dispersion. The slab is Al64Cu24, with its lowest 48 atoms held, in a cell of 1.46 nm² by 27.5 Å, with a dipole correction. Its k-mesh is 3×3 for structures and 3×3 for energies, which are extrapolated from a Gaussian smearing of 0.2 eV. Each energy had a search for lower electronic states. rev-vdW-DF2's also tested for a magnet, and the other methods have spin only where it found one. In a bond or a structure the slab's atoms are marked (s) and the layer's (l), and z is from the slab's highest atom under the layer alone. Atoms count as bonded within 1.22 times the sum of their covalent radii plus 0.1 Å, and hollows of different stacking aren't told apart. Wavenumbers are with the slab held still, so by the reduced mass the stretch of a bond to one of its atoms is too low, by up to about half where that atom is much the lighter. The layer is held still too, so the stretch of a heavy atom's bond to one of its light atoms can be several times too low. The layer's copies are spectators, and whatever the equation names is added to them. Every structure has that same count, which stay whole on the slab but are arranged anew, and its energy is taken against the layer alone, as its own search arranged it, which needn't be the lowest way. What is added can squeeze the spectators into the rest of a small cell, which can cost more than on a wide face at this coverage. Only a metal atom that is added, bare or in a complex, may bond to spectators, and not if one of its ligands is their like. Any other bond to one counts as another species, and so as another step. Whether such a layer would form, or last at a process's temperature, isn't tested here. Each reactant and product is at its lowest found, in a cell of its own with the whole layer. But Al(CH3)2Cl* was sought by landing the free molecule, so a lower form may lie behind a barrier. A path may pass through such a form, and the values still count from the given one.", "the_layer_alone_in_rev-vdW-DF2": {"copies_by_their_bonds": {"I to 1 Al": 5, "I to 2 Al": 3, "I to 3 Al": 2}}, "search": "The learned potential PET-MAD began 18 scans and 40 guesses with the bonds half made, tried tops in 80 further arrangements of the spectators, and refined the lowest. DFT tried 2 of its lowest paths, and a lower one may exist. Moves between sites, of the spectators too, are taken to be faster than the step.", "known_errors": ["Against 15 barriers of small molecules on Ru, Rh, Ir and NiAl, derived from measurements (three are those of functionals that match molecular beams, one of them RPBE), the mean absolute error was 0.41 eV (46% of the mean size) in rev-vdW-DF2, 0.50 (55%) in r²SCAN+rVV10, 0.35 (39%) in optB88-vdW and 0.16 (18%) in RPBE. On average rev-vdW-DF2 put the 7 from the gas 0.56 eV (77%) too low, the 5 splittings on the surface 0.29 eV (31%) too low and the 3 recombinations 0.28 eV (22%) too high. In rev-vdW-DF2, 29 differences between them of over 0.2 eV (0.87 on average) were 58% off, and 86% had the right sign. So rev-vdW-DF2 missed our pass mark (0.2 eV and 25%, with differences under 50% off and 85% right in sign). RPBE met it. Trends between faces are barely tested. No measured case had a halogen, a precursor or a large ligand, or was on Mo or a silicide.", "In all 26 whole reactions that were checked against tabulated enthalpies (of metal halides, carbonyls and RuO₄), all four methods put the way from the gaseous precursor to the film too far uphill, by a mean 1.6 to 1.9 eV a molecule (47% to 57% of the mean size). Their spread doesn't show this error, and how it's shared among the steps is unknown.", "That check is of clean faces. Among spectators only two values were checked, water's binding among O on Ru and CO's barrier to burning among O on Rh (with 0.44 of a layer, against the measured 0.5), and the mean absolute error was 0.18 eV (20% of the mean size) in rev-vdW-DF2, 0.33 (37%) in r²SCAN+rVV10, 0.18 (21%) in optB88-vdW and 0.27 (30%) in RPBE. These are too few for a pass.", "A lower arrangement may exist. A fragment that is no step's reactant has seldom had such a start.", "Of 161 random states and tops on covered faces, a search twice as long from another seed found one lower by over 0.1 eV for 29 (18%), by 1.12 eV at most, and only a higher one for 25. It found one for 1 of the 2 that had none.", "In 14 random cases with no spin in the narrower cells, VASP's r²SCAN+rVV10 gave the saddles' heights over their two ends within 0.008 eV of this program's on average (1.0% of their mean size), and 0.04 eV at worst."], "outcome": "The top is a saddle that was converged on DFT's forces, with a negative curvature along its mode. DFT relaxations from its two sides gave the structures before and after it. Those could stop at 0.05 eV/Å, so either may be a shelf and no true minimum.", "top_above_the_reactants_eV": {"covered": {"rev-vdW-DF2": 1.36, "r²SCAN+rVV10": 1.34, "optB88-vdW": 1.36, "RPBE": 2.3, "range": "0.96 eV, 60% of their mean size (0.02 eV without RPBE)"}, "clean": {"rev-vdW-DF2": 0.34, "r²SCAN+rVV10": 0.31, "optB88-vdW": 0.4, "RPBE": 0.44}}, "top_above_the_free_molecule_eV": {"covered": {"rev-vdW-DF2": 0.78, "r²SCAN+rVV10": 0.69, "optB88-vdW": 0.66, "RPBE": 2.38, "range": "1.72 eV, 153% of their mean size (0.12 eV without RPBE)", "signs": "agree"}, "clean": {"rev-vdW-DF2": -0.98, "r²SCAN+rVV10": -1.14, "optB88-vdW": -0.99, "RPBE": -0.13}}, "rise_of_the_top_from_the_clean_face_eV": {"rev-vdW-DF2": 1.77, "r²SCAN+rVV10": 1.83, "optB88-vdW": 1.65, "RPBE": 2.51, "range": "0.86 eV, 44% of their mean size (0.18 eV without RPBE)", "signs": "agree"}, "rates": {"about": "By transition-state theory, at kT/h over the highest in free energy of the top and the two sides, with no tunnelling, diffusion or count of equivalent paths. Where two fragments meet, a constant is per site, and is to be multiplied by both coverages. The adsorbate's atoms vibrate harmonically on a rigid slab, with imaginary modes and those under 50 cm⁻¹ raised to that, which understates the entropy of what is loosely bound. They leave out the layer's own vibrations and the entropy of its arrangements. The products apart have no energy here, so no rise to them is counted.", "°C": [200, 300, 400], "forward": {"rev-vdW-DF2_zero_point_change_to_the_top_eV": 0.01, "rev-vdW-DF2_prefactor_over_the_top_at_300_°C_per_s": "5.6e+10", "log10_rate_constant_per_s": {"rev-vdW-DF2": [-3.8, -1.3, 0.5], "r²SCAN+rVV10": [-3.6, -1.1, 0.6], "optB88-vdW": [-3.8, -1.3, 0.5], "RPBE": [-13.8, -9.6, -6.6], "range": [10.2, 8.5, 7.2], "range_without_RPBE": [0.2, 0.2, 0.1]}}, "from_the_gas": {"about": "Of an ideal gas that is trapped at every collision, and then either leaves or takes this step, on 15 sites a nm². It assumes a free way to where the path begins, which may be a ready hole in the layer, so the real chance may be orders of magnitude lower.", "collisions_per_site_and_s_at_10_Pa": [8400.0, 7600.0, 7000.0], "log10_chance_per_collision_if_the_way_in_is_free": {"rev-vdW-DF2": [-15.2, -13.5, -12.4], "r²SCAN+rVV10": [-14.2, -12.7, -11.7], "optB88-vdW": [-13.9, -12.5, -11.4], "RPBE": [-32.2, -27.6, -24.3], "range": [18.3, 15.1, 12.9], "range_without_RPBE": [1.3, 1.0, 1.0]}}}, "in_rev-vdW-DF2": {"apart": {"Al(CH3)2Cl*": "it lies clear of the slab; Al to a spectator's I", "CH3*": "C to 1 Al"}, "along_the_path": {"before": {"eV_against_the_top_on_the_structures_mesh": -0.88, "parting_Al1–C2_Å": 1.96, "bonded": "Cl to 1 Al; Al to a spectator's I"}, "top": {"eV_against_the_top_on_the_structures_mesh": 0.0, "parting_Al1–C2_Å": 2.75, "bonded": "C to 1 Al; Cl to 1 Al; Al to a spectator's I (×2)"}, "after": {"eV_against_the_top_on_the_structures_mesh": -0.01, "parting_Al1–C2_Å": 3.06, "bonded": "C to 1 Al; Cl to 1 Al; Al to a spectator's I (×2)"}}, "at_the_top": {"bonds_to_the_slab_Å": {"C2–Al(s)": [2.03], "Cl10–Al(s)": [2.56]}, "own_bonds_Å": {"Al1–C6": 1.94, "Al1–Cl10": 2.19}, "bader_charge_e": -0.16, "bader_charges_e": {"Al1": 2.18, "C2": -0.76, "C6": -0.72, "Cl10": -0.89}, "work_function_eV": {"the_layer_alone": 4.96, "with_it": 4.63}, "wavenumbers_cm-1": "42 61 80 125 127 143 161 190 225 254 285 381 417 487 633 646 675 677 1160 1180 1343 1395 1399 1411 2879 2941 2943 3025 3026 3046", "to_the_nearest_spectators_Å": ["Al1–I(l) 2.67", "Al1–I(l) 2.88", "H4–I(l) 2.75", "H5–I(l) 2.86"], "structure_Å": "Al1 0.00 0.00 3.00; C2 -2.60 0.13 2.12; H3 -2.06 -0.62 2.74; H4 -3.64 -0.23 2.26; H5 -2.57 1.12 2.59; C6 -0.21 0.53 4.86; H7 -1.25 0.82 5.08; H8 0.44 1.39 5.07; H9 0.07 -0.29 5.53; Cl10 1.94 0.11 1.99; Al(s) -2.31 0.10 0.12; Al(s) 1.46 -0.67 -0.40; I(l) -0.25 -2.64 2.75; I(l) -0.43 2.59 1.82; I(l) -6.36 -0.01 1.97; I(l) -4.48 3.18 2.07"}}, "notes": ["Al(CH3)2Cl* is bound differently on the clean face (Al to 2 Al; Cl to 1 Al), so the two faces' values are of unlike states.", "The two faces' tops are bound in unlike ways, so their difference includes a change of path."], "doubts": ["Some of these results are doubtful; see the notes after them."], "notes_on_the_results": {"doubts": ["CH3*, with the layer, moves an atom of the slab by about 1.6 Å, so it doesn't simply lie on the face as that was cut.", "On a rigid slab the saddle has no imaginary mode, so its lowest one is left out of the rates.", "The top, with the layer, moves an atom of the slab by about 1.52 Å, so it doesn't simply lie on the face as that was cut."]}, "run_times": ["a search for a fragment's layers with the learned potential PET-MAD (104 atoms): 2,103 s on 16 vCPUs (AMD EPYC).", "anneals by molecular dynamics, and relaxations with a learned potential, and not DFT (98 atoms): 121 s on one shared H100.", "relaxations with a learned potential, and not DFT (98 atoms): 1 s on one shared H100.", "rev-vdW-DF2 relaxation of a slab in our DFT code, 5 runs (98 atoms): 152 to 553 s each on 16 vCPUs (AMD EPYC, Intel Xeon).", "rev-vdW-DF2 single point on a slab in our DFT code, with a search for lower electronic states, 4 runs (98 to 108 atoms): 47 to 475 s each on 16 vCPUs (AMD EPYC).", "a search for a fragment's poses with the learned potential PET-MAD (98 atoms): 1,244 s on 16 vCPUs (AMD EPYC).", "a search for a step's saddles with the learned potential PET-MAD, 2 runs (98 to 108 atoms): 958 to 3,273 s each on 16 vCPUs (AMD EPYC).", "a search for a fragment's poses among spectators with the learned potential PET-MAD (108 atoms): 1,180 s on 16 vCPUs (Intel Xeon).", "rev-vdW-DF2 search for a saddle and its ends in our DFT code, with the learned potential PET-MAD choosing the steps (108 atoms): 11,746 s on 16 vCPUs (Intel Xeon).", "r²SCAN+rVV10 single point on a slab in our DFT code, with a search for lower electronic states, 2 runs (98 to 108 atoms): 124 to 555 s each on 16 vCPUs (AMD EPYC, Intel Xeon).", "optB88-vdW single point on a slab in our DFT code, with a search for lower electronic states, 2 runs (98 to 108 atoms): 54 to 76 s each on 16 vCPUs (AMD EPYC).", "RPBE single point on a slab in our DFT code, with a search for lower electronic states, 2 runs (98 to 108 atoms): 41 to 60 s each on 16 vCPUs (AMD EPYC).", "rev-vdW-DF2 force constants of an adsorbate by finite differences in our DFT code, 2 runs (108 atoms): 817 to 1,335 s each on 16 vCPUs (AMD EPYC, Intel Xeon)."]}